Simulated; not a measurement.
{"formula": "LaZn2Al2", "space_group": "P4/nmm", "property": "plasma frequency and Fermi velocity", "method": {"name": "r²SCAN", "program": "The DFT code and BoltzTraP2 26.3.1", "known_error": "In our tests on 28 metals, its plasma frequencies missed the measured ones by 13% in the median and were mostly too high, most of all in the magnets Fe and FeSn, at 1.7 and 2.6 times the measured."}, "notes": ["BoltzTraP2 interpolated the bands from 660 irreducible k-points. The sums over the Fermi surface are at 300 K, without spin–orbit coupling. The plasma frequency is Drude's, unscreened. All electrons are taken to have one mean free path λ, which isn't calculated. Correlations that make electrons heavier are left out."], "values": {"plasma_frequency_eV": 4.65, "rms_fermi_velocity_1e5_m_per_s": 7.46, "resistivity_times_mean_free_path_1e-16_ohm_m2": 17.6, "lowest_plasma_frequency_eV": 3.99, "highest_plasma_frequency_eV": 4.95, "resistivity_times_mean_free_path_along_best_axis_1e-16_ohm_m2": 16.2, "resistivity_times_mean_free_path_along_worst_axis_1e-16_ohm_m2": 21.4}, "structure": {"origin_choice": 2, "cell": {"a": 4.311, "c": 10.703}, "sites": [["La", "2c", 0.25, 0.25, 0.2464], ["Zn", "2a", 0.75, 0.25, 0], ["Zn", "2c", 0.25, 0.25, 0.6359], ["Al", "2b", 0.75, 0.25, 0.5], ["Al", "2c", 0.25, 0.25, 0.8707]], "relaxed_in": "r²SCAN", "starting_structure": "a calculated one from the Alexandria database"}, "ground_state": {"method": "r²SCAN", "program": "dft", "energy_above_hull_meV_per_atom": 24, "magnetic_order": "none"}, "notes_on_the_results": {"notes": ["The plasma frequency is 4.95 eV in the ab plane and 3.99 along c, with a root mean square of 4.65. On their own k-mesh, these sums have 0.30 states per eV and atom at the Fermi level.", "The resistivity times λ is 16.2 × 10⁻¹⁶ Ω m² in the ab plane and 21.4 along c, with a harmonic mean of 17.6.", "The remaining notes are on the crystal's structure and ground state.", "The crystal lies 24 meV per atom above another structure of this formula, a measured one (COD 1523892) in space group I4/mmm."]}, "run_times": {"this_property": ["r²SCAN single point with band energies (10 atoms, 256 k-points, bands at 50 k-points): 34 s on 4 vCPUs (Intel Xeon).", "r²SCAN single point with band energies, 6 runs (10 atoms, 256 k-points): from 6 s (bands at 252 k-points) to 16 s (bands at 320 k-points) on 16 vCPUs, summing to 66 s.", "BoltzTraP2, band interpolation and Boltzmann transport, 4 runs (10 atoms, 4 bands): from 6 s (50 irreducible k-points) to 8 s (660 irreducible k-points) on 4 vCPUs (AMD EPYC), summing to 29 s.", "Together these used 22 vCPU-minutes."]}}